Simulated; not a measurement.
{"formula": "HfZn2", "space_group": "Fd-3m", "property": "a calculation that gave no result", "of": "relaxed structure and ground state", "method": {"name": "OFR2", "program": "VASP 6.6.1", "in_general": "The crystal is relaxed with density functional theory in VASP, a plane-wave PAW code, using OFR2, a meta-GGA functional that takes the density's Laplacian in place of the orbitals' kinetic energy, with spin. DFT starts from a learned potential's guess (PET-MAD or PET-OMat) where that lies near the starting structure, and from the starting structure too where the guess goes far. A few collinear magnetic orders are tried wherever a moment survives, and the relaxation keeps the starting symmetry unless such an order lowers it. All this is at 0 K, for perfectly ordered crystals, without zero-point energy, spin–orbit coupling, a Hubbard U or long-range dispersion forces. VASP gives the energies, forces and stresses, and our own optimiser moves the atoms and the cell, with the stress corrected for the finite cutoff. In our tests 14 of 17 magnets with up to four atoms gave a result, for 4 to 38 core-hours each, and most larger ones hadn't after three hours on 16 CPUs. Its stress missed its energy's slope by enough to move the volumes of elemental H, Mn and Fe by 4 to 5%, and its forces on Zr were noisy by up to 0.08 eV/Å. Two elements that it doesn't take here converged in it to energies that seem too low by over 0.1 eV per atom, and a compound could do the same."}, "notes": ["Its times may leave out other runs that it had begun."], "structure": {"relaxed_in": null, "starting_structure": "a measured one from the Crystallography Open Database", "before_relaxation": {"space_group": "Fd-3m", "origin_choice": 2, "cell": {"a": 7.32}, "sites": [["Hf", "8a", 0.125, 0.125, 0.125], ["Zn", "16d", 0.5, 0.5, 0.5]]}}, "notes_on_the_results": {"notes": ["The electrons settled in another state when the bands were calculated."]}, "run_times": {"this_calculation": ["VASP, OFR2 single point, 8 runs: from 55 s (6 atoms, 6×6×6 k-mesh, light settings) to 63 min (6 atoms, 8×8×8 k-mesh, spin-polarised) on 4 vCPUs, summing to 1.8 h.", "VASP, OFR2 single point, 5 runs (spin-polarised): from 8.6 min (12 atoms, 108 k-points, light settings) to 2.0 h (24 atoms, 128 k-points) on 16 vCPUs, summing to 4.1 h.", "The learned potential PET-OMat, finite-difference Hessian to precondition DFT's relaxation, 4 runs: from 9 s to 11 s (both of those: 6 atoms) on 4 vCPUs (AMD EPYC), summing to 39 s.", "VASP, OFR2 relaxation, 2 runs (6 atoms, spin-polarised): 19 min (6×6×6 k-mesh, 3 steps) and 62 min (8×8×8 k-mesh, 5 steps) on 16 vCPUs (AMD EPYC).", "VASP, OFR2 relaxation, with its SCF unconverged, 2 runs (12 atoms, 108 k-points, spin-polarised): 78 to 80 min each on 16 vCPUs (AMD EPYC).", "VASP, OFR2 relaxation, with its SCF unconverged, 2 runs (24 atoms, 48 k-points, spin-polarised): 2.7 to 3.4 h each on 32 vCPUs (AMD EPYC).", "VASP, check of an input that wasn't run, unfinished, 2 runs: 2 s each on 16 vCPUs (AMD EPYC).", "VASP, check of an input that wasn't run, unfinished: 2 s on 32 vCPUs (AMD EPYC).", "VASP, OFR2 single point with band energies (6 atoms, 8×8×8 k-mesh, bands at 51 k-points, spin-polarised): 34 min on 16 vCPUs (AMD EPYC).", "Together these used 340 vCPU-hours."]}}